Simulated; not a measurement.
{"formula": "Cu2TiF8", "space_group": "C2/m", "property": "infrared spectrum", "method": {"name": "r²SCAN, from the harmonic vibrations at Γ and the Born charges, with those charges from Berry phases, and with the electronic permittivity in HSE06", "program": "dft", "known_error": "In our tests of r²SCAN on 200 measured infrared and Raman lines of 41 crystals, half of the frequencies were within 1.6% and nine in ten within 7%, soft ones worst, but no intensity was compared with a measurement; none of those tests was on a magnet."}, "notes": ["In our tests HSE06's electronic permittivity was 5% below the measured one in MnO, and 7 to 25% below PBEsol+U's in four oxides.", "By symmetry, the optical modes are 9Ag + 6Bg, seen in Raman spectra alone; and 6Au + 9Bu, seen in infrared spectra alone.", "Only a few kinds of bond are examined in naming a mode's motion, so it may also stretch others.", "The magnetic order has less symmetry than the atoms, and the modes are averaged over its domains, so any splitting that it causes is left out.", "The lines are at their harmonic, transverse frequencies. Stability away from Γ wasn't calculated. Intensities are areas, averaged over directions and for a mole of the formula as it's written. A relative one has the largest as 100, and is null where symmetry forbids the line. Brackets give the direction of the field that is absorbed. Only the main shares of the kinetic energy are given.", "The remaining notes are on the crystal's structure and ground state.", "r²SCAN can choose the wrong magnetic order, or give one to a crystal that really has none."], "caution": "Some of these results are doubtful; see the notes after them.", "values": {"infrared_active_lines": 15, "strongest_line_cm-1": 524, "its_intensity_km_per_mol": 1415, "total_intensity_km_per_mol": 4542, "highest_polar_longitudinal_frequency_cm-1": 722, "lines": [{"frequency_cm-1": 83, "symmetry": "Bg", "relative_intensity": null, "raman_active": true, "kinetic_energy": "F 95%"}, {"frequency_cm-1": 101, "symmetry": "Bu (⊥ b)", "relative_intensity": 5, "raman_active": false, "kinetic_energy": "Cu 49%, F 36%"}, {"frequency_cm-1": 101, "symmetry": "Ag", "relative_intensity": null, "raman_active": true, "kinetic_energy": "F 73%, Cu 27%"}, {"frequency_cm-1": 121, "symmetry": "Bg", "relative_intensity": null, "raman_active": true, "kinetic_energy": "F 56%, Cu 44%"}, {"frequency_cm-1": 140, "symmetry": "Au (∥ b)", "relative_intensity": 1, "raman_active": false, "kinetic_energy": "F 95%"}, {"frequency_cm-1": 142, "symmetry": "Ag", "relative_intensity": null, "raman_active": true, "kinetic_energy": "Cu 96%"}, {"frequency_cm-1": 181, "symmetry": "Bu (⊥ b)", "relative_intensity": 19, "raman_active": false, "kinetic_energy": "F 69%, Cu 21%"}, {"frequency_cm-1": 185, "symmetry": "Au (∥ b)", "relative_intensity": 0, "raman_active": false, "kinetic_energy": "F 93%"}, {"frequency_cm-1": 192, "symmetry": "Bu (⊥ b)", "relative_intensity": 8, "raman_active": false, "kinetic_energy": "F 83%", "motion": "stretches Cu–F"}, {"frequency_cm-1": 213, "symmetry": "Bg", "relative_intensity": null, "raman_active": true, "kinetic_energy": "F 94%"}, {"frequency_cm-1": 220, "symmetry": "Au (∥ b)", "relative_intensity": 30, "raman_active": false, "kinetic_energy": "F 66%, Cu 29%"}, {"frequency_cm-1": 226, "symmetry": "Ag", "relative_intensity": null, "raman_active": true, "kinetic_energy": "F 64%, Cu 36%"}, {"frequency_cm-1": 248, "symmetry": "Bg", "relative_intensity": null, "raman_active": true, "kinetic_energy": "F 72%, Cu 28%"}, {"frequency_cm-1": 253, "symmetry": "Bu (⊥ b)", "relative_intensity": 4, "raman_active": false, "kinetic_energy": "F 87%"}, {"frequency_cm-1": 283, "symmetry": "Ag", "relative_intensity": null, "raman_active": true, "kinetic_energy": "F 90%", "motion": "stretches Cu–F"}, {"frequency_cm-1": 291, "symmetry": "Au (∥ b)", "relative_intensity": 0, "raman_active": false, "kinetic_energy": "F 75%, Ti 17%"}, {"frequency_cm-1": 297, "symmetry": "Bu (⊥ b)", "relative_intensity": 4, "raman_active": false, "kinetic_energy": "F 75%, Ti 25%"}, {"frequency_cm-1": 298, "symmetry": "Bg", "relative_intensity": null, "raman_active": true, "kinetic_energy": "F 84%, Cu 16%"}, {"frequency_cm-1": 309, "symmetry": "Ag", "relative_intensity": null, "raman_active": true, "kinetic_energy": "F 99%"}, {"frequency_cm-1": 312, "symmetry": "Au (∥ b)", "relative_intensity": 9, "raman_active": false, "kinetic_energy": "F 70%, Cu 20%", "motion": "stretches Cu–F"}, {"frequency_cm-1": 360, "symmetry": "Ag", "relative_intensity": null, "raman_active": true, "kinetic_energy": "F 94%"}, {"frequency_cm-1": 361, "symmetry": "Bu (⊥ b)", "relative_intensity": 12, "raman_active": false, "kinetic_energy": "F 60%, Ti 33%"}, {"frequency_cm-1": 457, "symmetry": "Ag", "relative_intensity": null, "raman_active": true, "kinetic_energy": "F 99%", "motion": "stretches Cu–F and Ti–F"}, {"frequency_cm-1": 481, "symmetry": "Bg", "relative_intensity": null, "raman_active": true, "kinetic_energy": "F 100%", "motion": "stretches Ti–F and Cu–F"}, {"frequency_cm-1": 493, "symmetry": "Bu (⊥ b)", "relative_intensity": 13, "raman_active": false, "kinetic_energy": "F 52%, Ti 29%, Cu 19%", "motion": "stretches Cu–F and Ti–F"}, {"frequency_cm-1": 510, "symmetry": "Ag", "relative_intensity": null, "raman_active": true, "kinetic_energy": "F 78%, Cu 22%", "motion": "stretches Cu–F"}, {"frequency_cm-1": 524, "symmetry": "Bu (⊥ b)", "relative_intensity": 100, "raman_active": false, "kinetic_energy": "F 68%, Ti 24%", "motion": "stretches Ti–F and Cu–F"}, {"frequency_cm-1": 549, "symmetry": "Au (∥ b)", "relative_intensity": 87, "raman_active": false, "kinetic_energy": "F 54%, Ti 45%", "motion": "stretches Ti–F"}, {"frequency_cm-1": 567, "symmetry": "Bu (⊥ b)", "relative_intensity": 28, "raman_active": false, "kinetic_energy": "F 76%, Ti 21%", "motion": "stretches Ti–F"}, {"frequency_cm-1": 633, "symmetry": "Ag", "relative_intensity": null, "raman_active": true, "kinetic_energy": "F 98%", "motion": "stretches Ti–F and Cu–F"}]}, "structure": {"cell": {"a": 8.705, "b": 6.669, "c": 4.485, "beta": 92.47}, "sites": [["Cu", "4i", 0.3816, 0, 0.7402], ["Ti", "2a", 0, 0, 0], ["F", "4i", 0.165, 0, 0.7388], ["F", "4i", 0.406, 0, 0.2535], ["F", "8j", 0.1047, 0.1985, 0.221]], "relaxed_in": "r²SCAN", "starting_structure": "a calculated one from the Alexandria database"}, "ground_state": {"method": "r²SCAN", "program": "dft", "energy_above_hull_meV_per_atom": 47, "magnetic_order": "antiferromagnetic"}, "notes_on_the_results": {"notes": ["The second strongest line, at 549 cm⁻¹, is 87% as strong as the strongest, so a small error could make them change places.", "The Born charges, as means over directions and each element's atoms, are 2.28 for Cu, 4.97 for Ti and −1.19 for F. A line's dipole needn't follow from the mean Born charges, since their principal values run from −2.59 to −0.52 for F.", "The remaining notes are on the crystal's structure and ground state.", "Without a U, the gap in r²SCAN of a compound with moments on an open d shell can be several times too narrow."]}, "run_times": {"this_property": ["r²SCAN finite-difference Γ-point phonons with their ground state (22 atoms, 100 k-points, spin-polarised): 28 min on 16 vCPUs (Intel Xeon).", "r²SCAN single point with Berry-phase polarisation, 34 runs (22 atoms, 252 k-points, spin-polarised): 31 s to 2.4 min each on 16 vCPUs, summing to 53 min.", "HSE06 single point (22 atoms, 32 k-points, spin-polarised): 50 s on 16 vCPUs (AMD EPYC).", "HSE06 DFPT permittivity and Born charges with their ground state (22 atoms, 32 k-points, further k-points of its own for the field's response, spin-polarised): 16 min on 32 vCPUs (Intel Xeon).", "Together these used 30 vCPU-hours."]}}